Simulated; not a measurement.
{"formula": "MnAgZn4", "space_group": "P4/mmm", "property": "Bader charges", "method": {"name": "r²SCAN, with Bader's analysis of the density", "program": "our DFT code", "known_error": "In our tests on over 100 crystals, our DFT code's and VASP's mean charges of an element differed by 0.01 e in the median, and by about 0.3 e at most, in perchlorates, where our DFT code's match a calculation with all the electrons."}, "notes": ["Sites are numbered by element in the order of the structure's list, and are given only where an element's atoms differ by 0.05 e or more.", "A Bader charge is not an oxidation state: in a salt it's usually smaller, and in an alloy it also counts how the atoms share the space.", "Our own script averages the atoms' charges, and gives any maximum of the density on a bond between two like atoms of a non-metal or metalloid to those atoms.", "Electrons between the atoms, as in an electride, count as an atom's unless the density has a maximum there.", "The remaining notes are on the crystal's structure and ground state.", "r²SCAN can give a metal moments that are too large, or that the real one lacks, and can choose the wrong order."], "caution": "The crystal's structure or ground state is in some doubt; see the notes after the results.", "values": {"mean_charges_e": {"Mn": 0.44, "Ag": -0.22, "Zn": -0.05}, "charges_of_unlike_sites_e": {"Zn1": 0.12, "Zn2": -0.22}, "mean_basin_volumes_Å3": {"Mn": 13.2, "Ag": 17.3, "Zn": 14.3}}, "structure": {"cell": {"a": 2.838, "c": 10.904}, "sites": [["Mn", "1a", 0, 0, 0], ["Ag", "1d", 0.5, 0.5, 0.5], ["Zn", "2g", 0, 0, 0.3231], ["Zn", "2h", 0.5, 0.5, 0.165]], "relaxed_in": "r²SCAN", "starting_structure": "a calculated one from the Alexandria database"}, "ground_state": {"method": "r²SCAN", "program": "our DFT code", "energy_above_hull_meV_per_atom": 36, "magnetic_order": "antiferromagnetic", "kind_of_order_is_decided_in_this_method": false}, "notes_on_the_results": {"notes": ["The remaining notes are on the crystal's structure and ground state.", "The magnetic order is undecided, since the lowest states are too close to rank with confidence."]}, "run_times": {"this_property": ["Our DFT code, r²SCAN single point with Bader charges (12 atoms, 576 k-points, spin-polarised): 24 s on 16 vCPUs (AMD EPYC)."]}}